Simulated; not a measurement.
{"formula": "LaRhAs", "space_group": "I4_1md", "property": "Bader charges", "method": {"name": "r²SCAN, with Bader's analysis of the density", "program": "our DFT code", "known_error": "In our tests on over 100 crystals, our DFT code's and VASP's mean charges of an element differed by 0.01 e in the median, and by about 0.3 e at most, in perchlorates, where our DFT code's match a calculation with all the electrons."}, "notes": ["A Bader charge is not an oxidation state: in a salt it's usually smaller, and in an alloy it also counts how the atoms share the space.", "Our own script averages the atoms' charges, and gives any maximum of the density on a bond between two like atoms of a non-metal or metalloid to those atoms.", "Electrons between the atoms, as in an electride, count as an atom's unless the density has a maximum there."], "structure": {"cell": {"a": 4.197, "c": 15.003}, "sites": [["La", "4a", 0, 0, 0], ["Rh", "4a", 0, 0, 0.4154], ["As", "4a", 0, 0, 0.5801]], "relaxed_in": "r²SCAN", "starting_structure": "a measured one from the Crystallography Open Database"}, "values": {"mean_charges_e": {"La": 1.61, "Rh": -0.8, "As": -0.82}, "mean_basin_volumes_Å3": {"La": 21.4, "Rh": 22.2, "As": 22.5}}, "ground_state": {"method": "r²SCAN", "program": "our DFT code", "energy_above_hull_meV_per_atom": 0, "magnetic_order": "none"}, "run_times": {"this_property": ["Our DFT code, r²SCAN single point with Bader charges (6 atoms, 800 k-points): 16 s on 4 vCPUs (AMD EPYC)."]}}